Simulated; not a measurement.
{"formula": "Nb4AlC3", "space_group": "P6_3/mmc", "property": "the elastic constants, and the bulk, shear and Young's moduli", "method": {"name": "small strains, starting from the crystal as relaxed in PBE+D3", "program": "our DFT code", "run_in": "PBE+D3", "as_run": ["Our DFT code strained the relaxed crystal, in PBE+D3."], "in_general": "The cell is strained slightly along each independent direction, its atoms are relaxed, and the elastic constants are read from the stresses, in the ground state's own method and magnetic order. The moduli are Hill's means for a dense polycrystal at 0 K. They say how a perfect crystal gives at first, and nothing of when it yields or breaks. Our DFT code, VASP or ABINIT gives the forces and stresses, and our own scripts fit the constants to them. Outside our DFT code they also relax the atoms, and they correct VASP's stress for its cutoff."}, "notes": ["Our DFT code strained the relaxed crystal, in PBE+D3."], "caution": "Some of these results are doubtful; see the notes after them.", "structure": {"cell": {"a": 3.12, "c": 24.059}, "sites": [["Nb", "4e", 0, 0, 0.1576], ["Nb", "4f", "1/3", "2/3", 0.0552], ["Al", "2c", "1/3", "2/3", 0.25], ["C", "2a", 0, 0, 0], ["C", "4f", "1/3", "2/3", 0.6086]], "relaxed_in": "PBE+D3", "starting_structure": "a calculated one from the Materials Project"}, "values": {"bulk_modulus_in_GPa": 231, "shear_modulus_in_GPa": 157, "Young's_modulus_in_GPa": 385}, "notes_on_the_results": {"notes": ["Elastic constants in GPa (atoms relaxed under strains of about 2%, x along a and y in the plane of a and b): C₁₁ = 447, C₁₂ = 131, C₁₃ = 140, C₃₃ = 365, C₄₄ = 177.", "A polycrystal, by Hill's mean: bulk modulus 231 GPa, shear modulus 157 GPa, Young's modulus 385 GPa, Poisson's ratio 0.22.", "A strain moves atoms by up to 0.06 Å, so a constant may depend on the strain's size."]}, "run_times": {"this_calculation": ["Our DFT code, PBE+D3 relaxation in a fixed cell for the elastic constants, 5 runs (16 atoms, 1,452 k-points): from 18 s to 1.8 min (both of those: 6 steps) on 16 vCPUs (AMD EPYC), summing to 3.7 min.", "Our DFT code, PBE+D3 single point for the elastic constants (16 atoms, 1,452 k-points): 9 s on 16 vCPUs (Intel Xeon).", "Together these used 62 vCPU-minutes."]}}